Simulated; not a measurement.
{"formula": "YSeF", "space_group": "Cmcm", "property": "electric field gradients and quadrupole couplings", "method": {"name": "r²SCAN", "program": "dft", "known_error": "In our tests on 74 crystals, 83 quadrupole couplings of various elements lay typically 10% from the measured ones, and within 25% four times in five, though small ones can be far off."}, "notes": ["The gradients are for atoms at rest. Vzz is the tensor's principal value of largest size.", "The remaining notes are on the crystal's structure and ground state.", "The gap in r²SCAN is typically 20 to 30% too narrow, by our tests."], "values": {"sites": {"Y": {"Vzz_1e21_V_per_m2": -2.72, "asymmetry": 0.61}, "Se": {"Vzz_1e21_V_per_m2": -3.07, "asymmetry": 0.68}, "F": {"Vzz_1e21_V_per_m2": -2.0, "asymmetry": 0.08, "Vzz_axis": "along a"}}}, "structure": {"cell": {"a": 5.604, "b": 11.467, "c": 4.092}, "sites": [["Y", "4c", 0, 0.1457, 0.25], ["Se", "4c", 0, 0.6685, 0.25], ["F", "4c", 0, 0.9425, 0.25]], "relaxed_in": "r²SCAN", "starting_structure": "a calculated one from the Materials Project"}, "ground_state": {"method": "r²SCAN", "program": "dft", "energy_above_hull_meV_per_atom": 12, "magnetic_order": "none"}, "notes_on_the_results": {"notes": ["By Löwdin's projections, F's p orbital along the axis of Vzz holds 1.90 electrons, and the two across it 1.86 each on average. These counts move charge from anions to cations, so they compare only between sites with like neighbours, and to about 0.03 electron. In our tests an imbalance of under 0.2 electron followed the gradient poorly.", "The remaining notes are on the crystal's structure and ground state.", "The crystal's relaxation began in space group Pnma with 12 atoms in the primitive cell, and ended within 0.03 Å of the higher symmetry of space group Cmcm."]}, "run_times": {"this_property": ["r²SCAN single point with electric field gradients (6 atoms, 280 k-points): 8 s on 4 vCPUs (AMD EPYC).", "r²SCAN single point (6 atoms, 280 k-points): 9 s on 4 vCPUs (AMD EPYC).", "Together these used 68 vCPU-seconds."]}}